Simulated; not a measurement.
{"formula": "BiPaTe4", "space_group": "P2/m", "property": "relaxed structure and formation energy", "method": {"name": "r²SCAN+rVV10", "program": "dft", "known_error": "On compounds of Pa to Cm in our tests, with or without rVV10, it missed over 50 measured formation enthalpies by 0.07 to 0.08 eV per atom and 147 volumes by 2.2% on average. Its competing phases and elements may have used any of our builds. Put on one zero, their energies agreed within 0.13 meV per atom in nine of ten, but about one magnetic run in fifty ended in another state."}, "notes": ["The values with spin–orbit coupling rest on a further run, with no atom moved. All the others leave it out. With Pa to Cm we haven't tested the coupling's effect on the formation energy against measurement, and it can differ much between functionals and between programs.", "The hull is built from a list of measured and predicted phases of these elements, in the same method. Most of those were relaxed by a learned potential and then loosely by DFT, which in a few left the potential's cell as it was.", "In our tests the cohesive energies of Th to Cm missed by up to 1 eV per atom.", "Without spin–orbit coupling, which lowers free atoms of Tl, Pb, Bi and Po, the cohesive energy is too high.", "A label such as Te1 counts that element's sites, in the structure's order.", "Our list of phases has no other structure of this formula, so none was compared.", "Few compounds of Pa have been made, so a missing competing phase is likelier than usual.", "Protactinium has no stable isotope, so this crystal is radioactive.", "Without spin–orbit coupling, the gap in r²SCAN+rVV10 of a compound of Pb, Bi or Po can be far wider than the real one, as it is in PbTe and Bi₂Te₃.", "With spin–orbit coupling a gap in r²SCAN+rVV10 is usually too narrow, so it needn't be nearer the real one than the gap without."], "structure": {"cell": {"a": 7.529, "b": 4.387, "c": 7.292, "beta": 110.31}, "sites": [["Bi", "1a", 0, 0, 0], ["Pa", "1e", 0.5, 0.5, 0], ["Te", "2m", 0.2602, 0, 0.7439], ["Te", "2n", 0.2686, 0.5, 0.2578]], "relaxed_in": "r²SCAN+rVV10", "before_relaxation": {"source": "a calculated one from the Alexandria database", "space_group": "P2/m", "cell": {"a": 7.606, "b": 4.425, "c": 7.854, "beta": 111.71}, "sites": [["Bi", "1a", 0, 0, 0], ["Pa", "1e", 0.5, 0.5, 0], ["Te", "2m", 0.2571, 0, 0.7609], ["Te", "2n", 0.2767, 0.5, 0.2433]]}}, "values": {"formation_energy_eV_per_atom": -0.621, "energy_above_hull_meV_per_atom": 46, "cohesive_energy_eV_per_atom": 3.86, "band_gap_eV": 0.94, "gap_is_direct": false, "least_direct_gap_eV": 1.04, "density_g_per_cm3": 6.99, "volume_Å3_per_atom": 37.65, "magnetic_order": "none", "formation_energy_with_spin_orbit_eV_per_atom": -0.601, "band_gap_with_spin_orbit_eV": 0.71, "least_direct_gap_with_spin_orbit_eV": 0.74, "dimensions_of_bonding": 2, "is_polar": false, "nearest_neighbours_Å": {"Pa–Te": 2.97, "Bi–Te": 3.13}, "neighbours": {"Bi": "6 Te (4 at 3.13 and 2 at 3.14 Å) [BiTe₆ octahedron]", "Pa": "6 Te (2 at 2.97 and 4 at 3.04 Å) [PaTe₆ octahedron]", "Te1": "2 Pa at 3.04 Å and 1 Bi at 3.14 Å", "Te2": "1 Pa at 2.97 Å and 2 Bi at 3.13 Å"}, "lowest_mixture_of_other_formulas": [{"formula": "Pa2Te5", "space_group": "C2/m", "share_of_atoms": 0.583, "formation_energy_eV_per_atom": -0.952, "structure_is_by_analogy": true}, {"formula": "Bi2Te3", "space_group": "R-3m", "share_of_atoms": 0.417, "formation_energy_eV_per_atom": -0.268, "structure_is_from": "the Materials Project"}], "energy_above_that_mixture_meV_per_atom": 46}, "notes_on_the_results": {"notes": ["DFT reaches this structure both by itself and after a learned potential has taken the relaxation's first steps. No distortion of lower symmetry was looked for, except any that an order of spins or orbitals brings, so the crystal may be unstable against one.", "Through its 6 Te, Bi shares edges with 2 Bi and 4 Pa. Through its 6 Te, Pa shares edges with 4 Bi and 2 Pa.", "The strongest bonds, judged by their lengths, form layers, and the shortest contact between those is Te–Te at 4.01 Å.", "The formation energy is relative to rhombohedral Bi, tetragonal Pa and trigonal Te.", "No moments survive from a start with parallel spins.", "The band gap is indirect, from a point near k = (0.5, 0.13, 0) to the zone-boundary point k = (0.5, 0.5, 0). The least direct gap lies at the zone-boundary point k = (0, 0.5, 0). Here k is in the reciprocal axes of the conventional cell.", "Spin–orbit coupling changes the gap by at most a third, and on average narrows the direct gaps by under a third of the least one, so the bands are taken not to be inverted by it."]}, "run_times": {"relaxation_and_ground_state": ["The learned potential PET-MAD, first guess at the structure, which DFT may not use (6 atoms): 9 s on 4 vCPUs (AMD EPYC).", "r²SCAN+rVV10 single point, 3 runs (6 atoms): from 10 s (54 k-points) to 15 s (45 k-points, spin-polarised) on 4 vCPUs (Intel Xeon), summing to 37 s.", "r²SCAN+rVV10 relaxation, 5 runs (6 atoms): from 10 s (48 k-points, 2 steps) to 17 s (32 k-points, 5 steps) on 4 vCPUs (Intel Xeon), summing to 71 s.", "r²SCAN+rVV10 relaxation (6 atoms, 168 k-points, 4 steps): 11 s on 16 vCPUs (Intel Xeon).", "r²SCAN+rVV10 single point with band energies, 2 runs (6 atoms, 96 k-points): 10 s (bands at 182 k-points) and 19 s (bands at 97 k-points) on 16 vCPUs (Intel Xeon).", "r²SCAN+rVV10 single point with band energies, 2 runs (6 atoms, 96 k-points): 15 s (bands at 15 k-points) and 16 s (bands at 30 k-points) on 4 vCPUs (Intel Xeon).", "r²SCAN+rVV10+SOC single point with band energies, 2 runs (6 atoms, 54 k-points): 6 s (with a search for the band edges over many further k-points) and 10 s (bands at 13 k-points) on 16 vCPUs.", "Together these used 25 vCPU-minutes."]}}